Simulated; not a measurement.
{"formula": "TlZrH2Cl8", "space_group": "C2/m", "property": "relaxed structure and formation energy", "method": {"name": "r²SCAN+rVV10", "program": "our DFT code", "known_error": "On molecular and organic crystals with hydrogen in our tests, none with a Hubbard U, it put 14 formation energies 0.1 eV per atom below their measured enthalpies, and made volumes 5% too small, on average. Its competing phases and elements may have used any of our builds. Put on one zero, their energies agreed within 0.13 meV per atom in nine of ten, but about one magnetic run in fifty ended in another state."}, "notes": ["A learned potential took the relaxation's first steps, and DFT finished it. No distortion of lower symmetry was looked for, except any that an order of spins or orbitals brings, so the crystal may be unstable against one.", "The values with spin–orbit coupling rest on a further run, with no atom moved. All the others leave it out. In our tests on six compounds, our DFT code and VASP differed by 0.01 eV per atom on average in the coupling's effect on the formation energy.", "The hull is built from a list of measured and predicted phases of these elements, in the same method. Most of those were relaxed by a learned potential and then loosely by DFT, which in a few left the potential's cell as it was.", "In our tests the cohesive energies of 22 transition metals missed by 0.4 eV per atom on average, and a compound carries its elements' errors in proportion.", "Without spin–orbit coupling, which lowers free atoms of Tl, Pb, Bi and Po, the cohesive energy is too high.", "The states at the Fermi level are averaged over about 0.1 eV.", "A label such as Cl1 counts that element's sites, in the structure's order.", "Through its 6 Cl, Tl shares edges with 2 Zr. Through its 6 Cl, Zr shares edges with 2 Tl.", "Our list of phases has no other structure of this formula, so none was compared."], "caution": "Some of these results are doubtful; see the notes after them.", "structure": {"cell": {"a": 10.411, "b": 7.408, "c": 7.768, "beta": 93.34}, "sites": [["Tl", "2a", 0, 0, 0], ["Zr", "2c", 0, 0, 0.5], ["H", "4i", 0.2671, 0, 0.7977], ["Cl", "4i", 0.235, 0, 0.5286], ["Cl", "4i", 0.2824, 0, 0.9686], ["Cl", "8j", 0.0029, 0.2383, 0.2742]], "relaxed_in": "r²SCAN+rVV10", "before_relaxation": {"source": "a calculated one from the Alexandria database", "space_group": "P-1", "cell": {"a": 6.763, "b": 7.121, "c": 7.932, "alpha": 87.96, "beta": 88.58, "gamma": 88.96}, "sites": [["Tl", "1a", 0, 0, 0], ["Zr", "1b", 0, 0, 0.5], ["H", "2i", 0.2497, 0.3099, 0.2051], ["Cl", "2i", 0.1959, 0.8296, 0.278], ["Cl", "2i", 0.2178, 0.2735, 0.4566], ["Cl", "2i", 0.2243, 0.8659, 0.7232], ["Cl", "2i", 0.2664, 0.3273, 0.0362]]}}, "values": {"formation_energy_eV_per_atom": -1.319, "energy_above_hull_meV_per_atom": 65, "cohesive_energy_eV_per_atom": 3.28, "band_gap_eV": 0.0, "states_at_fermi_level_per_eV_per_atom": 0.13, "unenhanced_sommerfeld_coefficient_mJ_per_K2_per_mol_of_atoms": 0.32, "density_g_per_cm3": 3.23, "volume_Å3_per_atom": 24.92, "magnetic_order": "none", "formation_energy_with_spin_orbit_eV_per_atom": -1.307, "band_gap_with_spin_orbit_eV": 0.0, "states_at_fermi_level_with_spin_orbit_per_eV_per_atom": 0.13, "dimensions_of_bonding": 1, "is_polar": false, "nearest_neighbours_Å": {"H–Cl": 1.33, "Zr–Cl": 2.44, "Tl–Cl": 2.77}, "neighbours": {"Tl": "6 Cl (4 at 2.77 and 2 at 2.96 Å) [TlCl₆ octahedron, angles 79 to 101°]", "Zr": "6 Cl (2 at 2.44 and 4 at 2.49 Å) [ZrCl₆ octahedron]", "H": "1 Cl at 1.33 Å, facing 1 Cl at 2.10 Å (Cl–H···Cl 178°)", "Cl1": "1 H at 2.10 Å (bonded to another atom) and 1 Zr at 2.44 Å", "Cl2": "1 H at 1.33 Å and 1 Tl at 2.96 Å", "Cl3": "1 Zr at 2.49 Å and 1 Tl at 2.77 Å (Zr–Cl–Tl 95°)"}, "shortest_distances_of_other_pairs_Å": {"Tl–Zr": 3.88}, "lowest_mixture_of_other_formulas": [{"formula": "HCl", "space_group": "Cmc2_1", "share_of_atoms": 0.333, "formation_energy_eV_per_atom": -0.632, "structure_is_from": "the Materials Project"}, {"formula": "ZrCl4", "space_group": "P2/c", "share_of_atoms": 0.312, "formation_energy_eV_per_atom": -2.161, "structure_is_from": "the Materials Project"}, {"formula": "Tl2ZrCl6", "space_group": "P2_1/c", "share_of_atoms": 0.188, "formation_energy_eV_per_atom": -1.823, "structure_is_from": "Alexandria"}, {"formula": "TlCl3", "space_group": "C2/m", "share_of_atoms": 0.167, "formation_energy_eV_per_atom": -0.939, "structure_is_from": "the Materials Project"}], "energy_above_that_mixture_meV_per_atom": 65}, "notes_on_the_results": {"notes": ["The crystal's relaxation moved far from the starting structure.", "The crystal's relaxation began in space group P-1 with 12 atoms in the primitive cell, and ended within 0.03 Å of the higher symmetry of space group C2/m.", "The strongest bonds, judged by their lengths, form chains, and the shortest contact between those is H–Cl at 3.16 Å. Between atoms other than H it is Cl–Cl at 3.58 Å.", "The formation energy is relative to hcp Tl, ω-Zr (lower in r²SCAN+rVV10 than its usual form), H₂ molecules and Cl₂ molecules.", "No lower state came from starting with parallel spins. The first, coarse run had moments, which died in the relaxation.", "Its Fermi level lies about 0.5 eV above a gap of about 0.6 eV, with 1 electron between them for every 12 atoms, and about 0.5 eV below a gap of about 2.2 eV, with 1 hole between them for every 12 atoms.", "In our runs, under 1% of the halogen-rich crystals that began from a measured structure were metals without moments. So the real crystal may distort, split its valences or take moments, and have a gap, though HSE06 seldom opened one in such a metal's own structure."]}, "run_times": {"relaxation_and_ground_state": ["The learned potential PET-MAD, first guess at the structure, which DFT may not use (12 atoms): 14 s on 4 vCPUs (AMD EPYC).", "Our DFT code, r²SCAN+rVV10 single point, 4 runs (12 atoms): from 10 s (36 k-points, spin-polarised) to 15 s (90 k-points, spin-polarised, light settings) on 16 vCPUs (Intel Xeon), summing to 52 s.", "Our DFT code, r²SCAN+rVV10 relaxation, 3 runs (12 atoms): from 53 s (120 k-points, spin-polarised, 8 steps) to 72 s (320 k-points, 11 steps) on 16 vCPUs (Intel Xeon), summing to 3.2 min.", "Our DFT code, r²SCAN+rVV10 single point with band energies (12 atoms, 144 k-points, bands at 427 k-points): 25 s on 16 vCPUs (Intel Xeon).", "Our DFT code, r²SCAN+rVV10 single point with density of states (12 atoms, 64 k-points, 512-point k-mesh for the density of states): 9 s on 16 vCPUs (AMD EPYC).", "Our DFT code, r²SCAN+rVV10+SOC single point with density of states (12 atoms, 64 k-points, 512-point k-mesh for the density of states): 42 s on 16 vCPUs (Intel Xeon).", "Together these used 87 vCPU-minutes."]}}